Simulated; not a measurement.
{"series": "Li through openings in monolayer 1H-WSe₂", "what_changes": "the opening", "about": "These values are gathered from the members' own records, and the series may have further members that aren't given here. A pair of members is compared in the methods that have both. The methods disagree on it if two put it in opposite orders, each by more than any stated margin, and it's otherwise too close to tell if one is within that margin. Signs are counted likewise. A percentage is null where the mean size is within the margin. Agreement between methods doesn't show that they're right.", "quantities": [{"quantity": "the barrier for one neutral atom to pass through, from where it lands on the upper face (0 where it falls into the opening; a low one can hide a deep trap, as it leaves out the energy to get away), in eV", "methods_and_checks": ["Plane-wave PAW DFT in our DFT code, on a neutral, free-standing sheet. r²SCAN+rVV10 (in TaS₂ and NbS₂, rev-vdW-DF2) relaxed the minima and paths, which the learned potential PET-MAD-S 1.6 proposed, and the other functionals are single points at its structures. The barriers are unchecked, as we found no measured one for a metal's passage through a known opening. Against related measurements, mostly on supported sheets or bulk crystals, r²SCAN+rVV10 missed two of our marks. Taking a top under the free atom's energy plus 0.3 eV as passable, it gave 4 of 5 reported outcomes (3 of them inferred with DFT's help), but not the only one that was blocked, Au at bilayer silica. For K on graphene it gave a binding 46% (0.46 eV) stronger, and a height just over 7% lower, than those on graphite, against marks of 25% and 7%. It met our marks on 6 bond lengths in graphene's holes (1.2% off on average; 4 are EXAFS fits of N-doped carbon powders) and on adatoms' sites and magnetism (5 of 6 right, but not Co's site). The search can miss a lower path or minimum. A second one, with other random starts and twice the effort, moved 5 of 58 random cases' barriers by over 0.1 eV: one down by 0.4 eV (53%), and four up by 8 to 14%. Another learned potential led DFT to a barrier over 0.1 eV lower in 2 of 27 (by 4 to 5%), and to such a deeper minimum in 1 of 28 (by 7% of its binding). Cells about twice as large moved 10 barriers by 0.05 eV on average (1.5% of their mean, but 45% of the smallest), and their binding energies by up to 7%, though the cases that depend most on the k-mesh weren't among them. In 4 cases VASP, on the same structures, differed by up to 0.02 eV in the barrier (at most 8%) and up to 0.13 eV in the binding energy (29% of that one)."], "members": [{"member": "O in place of one Se of the upper face", "r²SCAN+rVV10": 3.99, "HSE06+rVV10": 3.83, "rev-vdW-DF2": 4.06, "RPBE": 3.89}, {"member": "no defect", "r²SCAN+rVV10": 2.95, "HSE06+rVV10": 2.79, "rev-vdW-DF2": 3.02, "RPBE": 2.9}, {"member": "one Se vacancy in the upper face", "note": "The path crosses the sheet about 3.7 Å from the defect's middle, and so beside the opening.", "r²SCAN+rVV10": 3.83, "HSE06+rVV10": 3.82, "rev-vdW-DF2": 3.73, "RPBE": 3.78}, {"member": "one W vacancy", "note": "A trap lies on the path, out of which the atom has to climb about 1.0 eV in r²SCAN+rVV10, more than the barrier from above. On the way from below the atom meets a trap, out of which it has to climb about 1.0 eV in r²SCAN+rVV10, more than the barrier from that side. A negative barrier means that those single points put the top's structure under the landing's, so that they show no barrier at that structure. In r²SCAN+rVV10 the opening holds the atom 2.9 eV more tightly than the perfect sheet does, so getting away costs more than passing.", "r²SCAN+rVV10": 0.02, "HSE06+rVV10": -0.03, "rev-vdW-DF2": 0.04, "RPBE": 0.03}, {"member": "two Se vacancies, one in each face and as close as they can be", "note": "The path crosses the sheet about 3.7 Å from the defect's middle, and so beside the opening.", "r²SCAN+rVV10": 3.52, "HSE06+rVV10": 3.52, "rev-vdW-DF2": 3.41, "RPBE": 3.47}, {"member": "two neighbouring Se vacancies in the upper face", "r²SCAN+rVV10": 3.95, "HSE06+rVV10": 4.04, "rev-vdW-DF2": 3.8, "RPBE": 3.86}, {"member": "a vacancy of one W and three of its Se neighbours (cut from the upper face)", "note": "In r²SCAN+rVV10 the opening holds the atom 1.4 eV more tightly than the perfect sheet does, so getting away costs more than passing.", "r²SCAN+rVV10": 0.25, "HSE06+rVV10": 0.28, "rev-vdW-DF2": 0.22, "RPBE": 0.17}, {"member": "two neighbouring empty Se columns", "note": "In r²SCAN+rVV10 the cell's moment is 1 μB at the upper landing and 3 at the top, so the barrier assumes that the spin changes freely on the way.", "r²SCAN+rVV10": 1.28, "HSE06+rVV10": 1.26, "rev-vdW-DF2": 1.23, "RPBE": 1.31}, {"member": "a vacancy of one W and all its six Se neighbours", "note": "In r²SCAN+rVV10 the opening holds the atom 2.1 eV more tightly than the perfect sheet does, so getting away costs more than passing. ", "r²SCAN+rVV10": 0.12, "HSE06+rVV10": 0.09, "rev-vdW-DF2": 0.13, "RPBE": 0.1}], "agreement": {"margin": 0.1, "all methods": {"on_each_member's_sign": {"agree": 7, "disagree": 0, "too_close_to_tell": 2}, "on_each_pair's_order": {"agree": 31, "disagree": 1, "too_close_to_tell": 4}}, "HSE06+rVV10 against r²SCAN+rVV10": {"on_each_member's_sign": {"agree": 7, "disagree": 0, "too_close_to_tell": 2}, "on_each_pair's_order": {"agree": 33, "disagree": 0, "too_close_to_tell": 3}, "mean_difference": -0.0344, "mean_absolute_difference_as_percent_of_the_mean_size": 2.8, "mean_absolute_difference_in_changes_between_members_as_percent_of_their_mean_size": 4.6}, "rev-vdW-DF2 against r²SCAN+rVV10": {"on_each_member's_sign": {"agree": 8, "disagree": 0, "too_close_to_tell": 1}, "on_each_pair's_order": {"agree": 32, "disagree": 0, "too_close_to_tell": 4}, "mean_difference": -0.03, "mean_absolute_difference_as_percent_of_the_mean_size": 3.1, "mean_absolute_difference_in_changes_between_members_as_percent_of_their_mean_size": 4.7}, "RPBE against r²SCAN+rVV10": {"on_each_member's_sign": {"agree": 7, "disagree": 0, "too_close_to_tell": 2}, "on_each_pair's_order": {"agree": 32, "disagree": 0, "too_close_to_tell": 4}, "mean_difference": -0.0444, "mean_absolute_difference_as_percent_of_the_mean_size": 2.4, "mean_absolute_difference_in_changes_between_members_as_percent_of_their_mean_size": 2.6}}}, {"quantity": "the atom's binding energy in the deepest minimum that was found at the opening with the sheet's atoms in their places, from the free atom (positive where it binds), in eV", "methods_and_checks": ["Plane-wave PAW DFT in our DFT code, on a neutral, free-standing sheet. r²SCAN+rVV10 (in TaS₂ and NbS₂, rev-vdW-DF2) relaxed the minima and paths, which the learned potential PET-MAD-S 1.6 proposed, and the other functionals are single points at its structures. The barriers are unchecked, as we found no measured one for a metal's passage through a known opening. Against related measurements, mostly on supported sheets or bulk crystals, r²SCAN+rVV10 missed two of our marks. Taking a top under the free atom's energy plus 0.3 eV as passable, it gave 4 of 5 reported outcomes (3 of them inferred with DFT's help), but not the only one that was blocked, Au at bilayer silica. For K on graphene it gave a binding 46% (0.46 eV) stronger, and a height just over 7% lower, than those on graphite, against marks of 25% and 7%. It met our marks on 6 bond lengths in graphene's holes (1.2% off on average; 4 are EXAFS fits of N-doped carbon powders) and on adatoms' sites and magnetism (5 of 6 right, but not Co's site). The search can miss a lower path or minimum. A second one, with other random starts and twice the effort, moved 5 of 58 random cases' barriers by over 0.1 eV: one down by 0.4 eV (53%), and four up by 8 to 14%. Another learned potential led DFT to a barrier over 0.1 eV lower in 2 of 27 (by 4 to 5%), and to such a deeper minimum in 1 of 28 (by 7% of its binding). Cells about twice as large moved 10 barriers by 0.05 eV on average (1.5% of their mean, but 45% of the smallest), and their binding energies by up to 7%, though the cases that depend most on the k-mesh weren't among them. In 4 cases VASP, on the same structures, differed by up to 0.02 eV in the barrier (at most 8%) and up to 0.13 eV in the binding energy (29% of that one)."], "members": [{"member": "O in place of one Se of the upper face", "r²SCAN+rVV10": 1.72, "HSE06+rVV10": 1.7, "rev-vdW-DF2": 1.55, "RPBE": 1.16}, {"member": "no defect", "r²SCAN+rVV10": 1.2, "HSE06+rVV10": 1.18, "rev-vdW-DF2": 1.03, "RPBE": 0.68}, {"member": "one Se vacancy in the upper face", "note": "The path crosses the sheet about 3.7 Å from the defect's middle, and so beside the opening.", "r²SCAN+rVV10": 2.35, "HSE06+rVV10": 2.44, "rev-vdW-DF2": 2.15, "RPBE": 1.92}, {"member": "one W vacancy", "r²SCAN+rVV10": 4.09, "HSE06+rVV10": 4.3, "rev-vdW-DF2": 3.78, "RPBE": 3.56}, {"member": "two Se vacancies, one in each face and as close as they can be", "note": "The path crosses the sheet about 3.7 Å from the defect's middle, and so beside the opening.", "r²SCAN+rVV10": 2.22, "HSE06+rVV10": 2.31, "rev-vdW-DF2": 2.05, "RPBE": 1.8}, {"member": "two neighbouring Se vacancies in the upper face", "r²SCAN+rVV10": 2.42, "HSE06+rVV10": 2.49, "rev-vdW-DF2": 2.24, "RPBE": 2.01}, {"member": "a vacancy of one W and three of its Se neighbours (cut from the upper face)", "r²SCAN+rVV10": 2.65, "HSE06+rVV10": 2.69, "rev-vdW-DF2": 2.52, "RPBE": 2.34}, {"member": "two neighbouring empty Se columns", "note": "In its deepest minimum the guest has opened a bond of the sheet, and pushed one Se 1.5 Å from its site. That minimum still counts, as each atom keeps at least half of its bonds.", "r²SCAN+rVV10": 2.62, "HSE06+rVV10": 2.77, "rev-vdW-DF2": 2.12, "RPBE": 1.95}, {"member": "a vacancy of one W and all its six Se neighbours", "r²SCAN+rVV10": 3.35, "HSE06+rVV10": 3.34, "rev-vdW-DF2": 3.26, "RPBE": 3.07}], "agreement": {"margin": 0.1, "all methods": {"on_each_member's_sign": {"agree": 9, "disagree": 0}, "on_each_pair's_order": {"agree": 30, "disagree": 1, "too_close_to_tell": 5}}, "HSE06+rVV10 against r²SCAN+rVV10": {"on_each_member's_sign": {"agree": 9, "disagree": 0}, "on_each_pair's_order": {"agree": 34, "disagree": 0, "too_close_to_tell": 2}, "mean_difference": 0.0667, "mean_absolute_difference_as_percent_of_the_mean_size": 3.1, "mean_absolute_difference_in_changes_between_members_as_percent_of_their_mean_size": 9.6}, "rev-vdW-DF2 against r²SCAN+rVV10": {"on_each_member's_sign": {"agree": 9, "disagree": 0}, "on_each_pair's_order": {"agree": 30, "disagree": 1, "too_close_to_tell": 5}, "mean_difference": -0.213, "mean_absolute_difference_as_percent_of_the_mean_size": 8.5, "mean_absolute_difference_in_changes_between_members_as_percent_of_their_mean_size": 12.8}, "RPBE against r²SCAN+rVV10": {"on_each_member's_sign": {"agree": 9, "disagree": 0}, "on_each_pair's_order": {"agree": 32, "disagree": 0, "too_close_to_tell": 4}, "mean_difference": -0.459, "mean_absolute_difference_as_percent_of_the_mean_size": 18.3, "mean_absolute_difference_in_changes_between_members_as_percent_of_their_mean_size": 15.1}}}]}